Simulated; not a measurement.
{"step": "HCOOH* → CHOH* + O*", "covered_by": "O*, 10 in the cell, or 9.8 a nm²", "face": "Ru(0001)", "about": "Part of a network of reactions for the thermal atomic layer deposition of Ru on itself. The slab was cut from the crystal at rev-vdW-DF2's lattice (a = 2.711, c = 4.276 Å), and is 6.4 Å thick, with its lowest 50% of atoms held. In rev-vdW-DF2's tests of this slab with Cl, CO and an adatom, a finer k-mesh than the energies' moved an energy of adsorption by up to 0.01 eV (0.5%), a wider cell (where the site was the same) by 0.01 eV (0.6%), and more held layers by 0.07 eV (3.3%), where the percentages are of those energies' mean size.", "method": "Plane-wave PAW DFT in our DFT code. rev-vdW-DF2 made the structures and vibrations, from starts that learned potentials proposed, and r²SCAN+rVV10, optB88-vdW and RPBE are single points on those structures. optB88-vdW is close kin to rev-vdW-DF2, so their agreement shows little. RPBE has no dispersion, so it binds large fragments too weakly, to the slab and to each other. A star marks what is adsorbed. Energies are electronic, with no zero-point energy unless they say so. PET-MAD ran with D3 dispersion. The slab is Ru64, with its lowest 32 atoms held, in a cell of 1.02 nm² by 22.5 Å, with a dipole correction. Its k-mesh is 2×2 shifted for structures and 3×3 shifted for energies, which are extrapolated from a Gaussian smearing of 0.2 eV. Each energy had a search for lower electronic states. rev-vdW-DF2's also tested for a magnet, and the other methods have spin only where it found one. In a bond or a structure the slab's atoms are marked (s) and the layer's (l), and z is from the slab's highest atom under the layer alone. Atoms count as bonded within 1.22 times the sum of their covalent radii plus 0.1 Å, and hollows of different stacking aren't told apart. Wavenumbers are with the slab held still, so by the reduced mass the stretch of a bond to one of its atoms is too low, by up to about half where that atom is much the lighter. The layer is held still too, so the stretch of a heavy atom's bond to one of its light atoms can be several times too low. The layer's copies are spectators, and whatever the equation names is added to them. Every structure has that same count, which stay whole on the slab but are arranged anew, and its energy is taken against the layer alone, as its own search arranged it, which needn't be the lowest way. What is added can squeeze the spectators into the rest of a small cell, which can cost more than on a wide face at this coverage. Only a metal atom that is added, bare or in a complex, may bond to spectators, and not if one of its ligands is their like. Any other bond to one counts as another species, and so as another step. Whether such a layer would form, or last at a process's temperature, isn't tested here. Each reactant and product is at its lowest found, in a cell of its own with the whole layer.", "the_layer_alone_in_rev-vdW-DF2": {"copies_by_their_bonds": {"O to 3 Ru": 10}}, "search": "The learned potential PET-MAD began 18 scans and 40 guesses with the bonds half made, tried tops in 64 further arrangements of the spectators, and refined the lowest. DFT tried 3 of its lowest paths, and a lower one may exist. Moves between sites, of the spectators too, are taken to be faster than the step.", "known_errors": ["Against 15 barriers of small molecules on Ru, Rh, Ir and NiAl, derived from measurements (three are those of functionals that match molecular beams, one of them RPBE), the mean absolute error was 0.41 eV (46% of the mean size) in rev-vdW-DF2, 0.50 (55%) in r²SCAN+rVV10, 0.35 (39%) in optB88-vdW and 0.16 (18%) in RPBE. On average rev-vdW-DF2 put the 7 from the gas 0.56 eV (77%) too low, the 5 splittings on the surface 0.29 eV (31%) too low and the 3 recombinations 0.28 eV (22%) too high. In rev-vdW-DF2, 29 differences between them of over 0.2 eV (0.87 on average) were 58% off, and 86% had the right sign. So rev-vdW-DF2 missed our pass mark (0.2 eV and 25%, with differences under 50% off and 85% right in sign). RPBE met it. Trends between faces are barely tested. No measured case had a halogen, a precursor or a large ligand, or was on Mo or a silicide.", "That check is of clean faces. Among spectators only two values were checked, water's binding among O on Ru and CO's barrier to burning among O on Rh (with 0.44 of a layer, against the measured 0.5), and the mean absolute error was 0.18 eV (20% of the mean size) in rev-vdW-DF2, 0.33 (37%) in r²SCAN+rVV10, 0.18 (21%) in optB88-vdW and 0.27 (30%) in RPBE. These are too few for a pass.", "A lower arrangement may exist. A fragment that is no step's reactant has seldom had such a start.", "Of 161 random states and tops on covered faces, a search twice as long from another seed found one lower by over 0.1 eV for 29 (18%), by 1.12 eV at most, and only a higher one for 25. It found one for 1 of the 2 that had none.", "In 14 random cases with no spin in the narrower cells, VASP's r²SCAN+rVV10 gave the saddles' heights over their two ends within 0.008 eV of this program's on average (1.0% of their mean size), and 0.04 eV at worst."], "outcome": "The top is a saddle that was converged on DFT's forces, with a negative curvature along its mode. DFT relaxations from its two sides gave the structures before and after it. Those could stop at 0.05 eV/Å, so either may be a shelf and no true minimum.", "top_above_the_reactants_eV": {"covered": {"rev-vdW-DF2": 1.37, "r²SCAN+rVV10": 1.52, "optB88-vdW": 1.41, "RPBE": 1.67, "range": "0.30 eV, 20% of their mean size (0.15 eV without RPBE)"}, "clean": {"rev-vdW-DF2": 0.59, "r²SCAN+rVV10": 0.55, "optB88-vdW": 0.63, "RPBE": 0.9}}, "top_above_the_free_molecule_eV": {"covered": {"rev-vdW-DF2": 0.45, "r²SCAN+rVV10": 0.32, "optB88-vdW": 0.44, "RPBE": 1.56, "range": "1.24 eV, 179% of their mean size (0.13 eV without RPBE)", "signs": "agree"}, "clean": {"rev-vdW-DF2": -0.25, "r²SCAN+rVV10": -0.47, "optB88-vdW": -0.23, "RPBE": 0.72}}, "top_above_the_products_eV": {"covered": {"rev-vdW-DF2": 0.79, "r²SCAN+rVV10": 0.85, "optB88-vdW": 0.76, "RPBE": 0.84, "range": "0.09 eV, 11% of their mean size (0.09 eV without RPBE)"}, "clean": {"rev-vdW-DF2": 1.2, "r²SCAN+rVV10": 1.31, "optB88-vdW": 1.19, "RPBE": 1.06}}, "reaction_energy_eV": {"covered": {"rev-vdW-DF2": 0.58, "r²SCAN+rVV10": 0.68, "optB88-vdW": 0.65, "RPBE": 0.82, "range": "0.24 eV, 35% of their mean size (0.10 eV without RPBE)", "signs": "agree"}, "clean": {"rev-vdW-DF2": -0.61, "r²SCAN+rVV10": -0.76, "optB88-vdW": -0.56, "RPBE": -0.15}}, "rise_of_the_top_from_the_clean_face_eV": {"rev-vdW-DF2": 0.71, "r²SCAN+rVV10": 0.78, "optB88-vdW": 0.68, "RPBE": 0.84, "range": "0.16 eV, 21% of their mean size (0.10 eV without RPBE)", "signs": "agree"}, "rates": {"about": "By transition-state theory, at kT/h over the highest in free energy of the top and the two sides, with no tunnelling, diffusion or count of equivalent paths. Where two fragments meet, a constant is per site, and is to be multiplied by both coverages. The adsorbate's atoms vibrate harmonically on a rigid slab, with imaginary modes and those under 50 cm⁻¹ raised to that, which understates the entropy of what is loosely bound. They leave out the layer's own vibrations and the entropy of its arrangements.", "°C": [200, 300, 400], "forward": {"rev-vdW-DF2_zero_point_change_to_the_top_eV": -0.05, "rev-vdW-DF2_prefactor_over_the_top_at_300_°C_per_s": "7.8e+11", "log10_rate_constant_per_s": {"rev-vdW-DF2": [-2.2, 0.2, 2.0], "r²SCAN+rVV10": [-3.9, -1.1, 0.8], "optB88-vdW": [-2.7, -0.1, 1.7], "RPBE": [-5.4, -2.4, -0.2], "range": [3.2, 2.6, 2.2], "range_without_RPBE": [1.7, 1.3, 1.2]}}, "backward": {"rev-vdW-DF2_zero_point_change_to_the_top_eV": 0.0, "rev-vdW-DF2_prefactor_over_the_top_at_300_°C_per_s": "4.0e+12", "log10_rate_constant_per_s": {"rev-vdW-DF2": [4.3, 5.7, 6.8], "r²SCAN+rVV10": [3.6, 5.2, 6.3], "optB88-vdW": [4.5, 6.0, 7.0], "RPBE": [3.6, 5.2, 6.3], "range": [0.9, 0.8, 0.7], "range_without_RPBE": [0.9, 0.8, 0.7]}}, "from_the_gas": {"about": "Of an ideal gas that is trapped at every collision, and then either leaves or takes this step, on 15 sites a nm². It assumes a free way to where the path begins, which may be a ready hole in the layer, so the real chance may be orders of magnitude lower.", "collisions_per_site_and_s_at_10_Pa": [12000.0, 11000.0, 10000.0], "log10_chance_per_collision_if_the_way_in_is_free": {"rev-vdW-DF2": [-9.9, -9.0, -8.3], "r²SCAN+rVV10": [-8.5, -7.8, -7.2], "optB88-vdW": [-9.8, -8.9, -8.2], "RPBE": [-21.6, -18.7, -16.5], "range": [13.1, 10.9, 9.3], "range_without_RPBE": [1.4, 1.2, 1.1]}}}, "in_rev-vdW-DF2": {"apart": {"HCOOH*": "O to 1 Ru", "CHOH*": "C to 1 Ru", "O*": "O to 3 Ru"}, "along_the_path": {"before": {"eV_against_the_top_on_the_structures_mesh": -0.56, "parting_O1–C2_Å": 1.4, "bonded": "O to 2 Ru; C to 1 Ru"}, "top": {"eV_against_the_top_on_the_structures_mesh": 0.0, "parting_O1–C2_Å": 2.13, "bonded": "O to 2 Ru; C to 1 Ru"}, "after": {"eV_against_the_top_on_the_structures_mesh": -0.77, "parting_O1–C2_Å": 3.09, "bonded": "O to 3 Ru; C to 1 Ru"}}, "at_the_top": {"bonds_to_the_slab_Å": {"O1–Ru(s)": [1.98, 2.0], "C2–Ru(s)": [2.06]}, "own_bonds_Å": {"C2–H3": 1.1, "C2–O4": 1.3, "O4–H5": 1.0}, "bader_charge_e": -0.49, "bader_charges_e": {"O1": -0.74, "C2": 0.61, "H3": 0.11, "O4": -1.09, "H5": 0.61}, "work_function_eV": {"the_layer_alone": 6.38, "with_it": 6.26}, "wavenumbers_cm-1": "249i 103 145 283 309 402 511 532 698 953 1222 1322 1386 3009 3191", "to_the_nearest_spectators_Å": ["H5–O(l) 1.80", "O1–O(l) 2.79", "O1–O(l) 2.81"], "structure_Å": "O1 0.00 0.00 1.52; C2 -1.77 1.13 1.92; H3 -1.07 1.81 2.43; O4 -2.52 0.52 2.78; H5 -3.28 0.03 2.36; Ru(s) -0.62 -1.10 -0.01; Ru(s) 0.65 1.10 -0.02; Ru(s) -1.95 1.14 -0.13; O(l) -4.61 -0.34 1.19; O(l) -0.59 -2.71 1.18; O(l) 2.05 1.88 1.18"}}, "doubts": ["Some of these results are doubtful; see the notes after them."], "notes_on_the_results": {"doubts": ["In rev-vdW-DF2 1 of 4 starts of CHOH* on the clean face didn't stay as they were. The lowest of those became COH* + H*, 0.90 eV below the given state, which may be short-lived."]}, "run_times": ["a search for a fragment's layers with the learned potential PET-MAD (82 atoms): 707 s on 16 vCPUs (AMD EPYC).", "anneals by molecular dynamics, and relaxations with a learned potential, and not DFT (74 atoms): 107 s on one shared H100.", "relaxations with a learned potential, and not DFT (74 atoms): 1 s on one shared H100.", "rev-vdW-DF2 relaxation of a slab in our DFT code, 4 runs (74 atoms): 36 to 42 s each on 16 vCPUs (AMD EPYC).", "rev-vdW-DF2 single point on a slab in our DFT code, with a search for lower electronic states, 3 runs (74 to 79 atoms): 18 to 297 s each on 16 vCPUs (AMD EPYC).", "a search for a fragment's poses with the learned potential PET-MAD (69 atoms): 489 s on 16 vCPUs (AMD EPYC).", "a search for a step's saddles with the learned potential PET-MAD, 2 runs (69 to 79 atoms): 453 to 1,108 s each on 16 vCPUs (AMD EPYC).", "a search for a fragment's poses among spectators with the learned potential PET-MAD (79 atoms): 262 s on 16 vCPUs (Intel Xeon).", "rev-vdW-DF2 search for a saddle and its ends in our DFT code, with the learned potential PET-MAD choosing the steps (79 atoms): 587 s on 16 vCPUs (AMD EPYC).", "r²SCAN+rVV10 single point on a slab in our DFT code, with a search for lower electronic states, 2 runs (74 to 79 atoms): 125 to 440 s each on 16 vCPUs (AMD EPYC, Intel Xeon).", "optB88-vdW single point on a slab in our DFT code, with a search for lower electronic states, 2 runs (74 to 79 atoms): 40 to 52 s each on 16 vCPUs (AMD EPYC).", "RPBE single point on a slab in our DFT code, with a search for lower electronic states, 2 runs (74 to 79 atoms): 33 to 86 s each on 16 vCPUs (AMD EPYC, Intel Xeon).", "rev-vdW-DF2 force constants of an adsorbate by finite differences in our DFT code (79 atoms): 1,254 s on 16 vCPUs (Intel Xeon)."]}